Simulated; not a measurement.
{"formula": "Nb3Sn", "space_group": "Pm-3n", "property": "the elastic constants, and the bulk, shear and Young's moduli", "method": {"name": "small strains, starting from the crystal as relaxed in optB88-vdW", "program": "VASP 6.6.1", "run_in": "optB88-vdW", "as_run": ["VASP strained the relaxed crystal, in optB88-vdW."], "in_general": "The cell is strained slightly along each independent direction, its atoms are relaxed, and the elastic constants are read from the stresses, in the ground state's own method and magnetic order. The moduli are Hill's means for a dense polycrystal at 0 K. They say how a perfect crystal gives at first, and nothing of when it yields or breaks. Our DFT code, VASP or ABINIT gives the forces and stresses, and our own scripts fit the constants to them. Outside our DFT code they also relax the atoms, and they correct VASP's stress for its cutoff."}, "notes": ["VASP strained the relaxed crystal, in optB88-vdW."], "values": {"bulk_modulus_in_GPa": 166, "shear_modulus_in_GPa": 28, "Young's_modulus_in_GPa": 79}, "structure": {"cell": {"a": 5.312}, "sites": [["Nb", "6c", 0.25, 0, 0.5], ["Sn", "2a", 0, 0, 0]], "relaxed_in": "optB88-vdW", "starting_structure": "a measured one from the Crystallography Open Database"}, "notes_on_the_results": {"notes": ["Elastic constants in GPa (atoms relaxed under strains of about 2%): C₁₁ = 219, C₁₂ = 140, C₄₄ = 21.9.", "A polycrystal, by Hill's mean: bulk modulus 166 GPa, shear modulus 27.9 GPa, Young's modulus 79.4 GPa, Poisson's ratio 0.42."]}, "run_times": {"this_calculation": ["The learned potential PET-OMat, finite-difference Hessian to precondition DFT's relaxation, 2 runs (8 atoms): 10 to 14 s each on 4 vCPUs (Intel Xeon).", "VASP, optB88-vdW relaxation in a fixed cell for the elastic constants, 2 runs (8 atoms, 13×13×13 k-mesh, 5 steps): 45 min each on 16 vCPUs (AMD EPYC).", "Together these used 24 vCPU-hours."]}}